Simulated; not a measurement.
{"material": "amorphous Zr₀.₉La₀.₁O₁.₆₇N₀.₁₉ on GaN", "family": "amorphous insulators on GaN and silicon carbide", "design": {"channel": "GaN", "host": "Zr", "guest": "La", "share": 0.1, "nitrogen": 0.1}, "what": "one periodic stack of partly crystallised Zr₀.₉La₀.₁O₁.₆₇N₀.₁₉ and GaN(0001), with two interfaces", "formula": "Ga120La4Zr33H18N128O69", "method": "Quenched from the melt with the learned potential PET-MAD, and partly relaxed in r²SCAN with the channel's inner planes held. The barriers use this stack's line-up, HSE06 edges for the channel, and dielectric-dependent PBE0 edges for the vibrating glass. The channel is two mirrored halves, whose backs are capped with hydrogen and face each other across a gap.", "check_against_measurements": {"summary": "Barriers for holes were compared with 18 photoemission values from three groups, mostly of simple oxides on GaN. A change of insulator within one group's values was 0.63 eV off, against 1.03 eV for predicting no change, but among the metal oxides alone it was hardly better than predicting no change. Barriers for electrons failed the same check (1.6 eV off, no better than no change), and oxynitrides, the interface's own dipole and the other properties are unchecked.", "properties": {"barrier for holes": {"bar": "missed, with an error in a change of 0.63 eV, where 0.5 was allowed and predicting no change gives 1.03", "least_change_taken_as_resolved": "0.65 eV"}}, "failed": {"barrier for electrons": "an error in a change of 1.63 eV, against a bar of 0.50 and 1.60 for predicting no change"}}, "known_limit": "Against 12 measured cases on GaN and SiC, ten of this method's conduction edges were within about 0.8 eV, as often high as low. MgO's was about 3 eV too low, and that of an oxide of Al and Ti 1.5 eV too high. So a change in the barrier for electrons between insulators was no better than predicting none.", "caveats": ["By our own rule, a cell is partly crystallised if its cations' strongest Bragg peak is over half a perfect crystal's. Glassy ones have 0.15 to 0.4 of it, and some lie between.", "The hybrid's gaps of these glasses can miss those of real films by about 2 eV either way. Silica's is 9.9 eV against a measured 8.9 (Afanas'ev and Stesmans, 2000), and MgO's barriers on GaN are 2.3 eV for holes and 0.1 for electrons, against a measured 1.2 and 2.8 (Supardan and colleagues, 2019)."], "against_photoemission": "This very pair wasn't compared. In the check's ZrO₂ on GaN, the insulator's conduction edge over the channel's valence edge is 0.32 eV below one group's measured value, and the barrier for holes is 0.75 eV above one group's measured value. Nitrogen moves the valence edge, and this design may miss by another amount.", "quench_ps": 13.8, "partly_crystallised": true, "strongest_bragg_peak_of_the_cations": 0.66, "barriers_ev": {"electrons": 0.934, "holes": 0.815}, "r2scan_gap_at_one_k_point_ev": 1.942, "largest_force_left_ev_angstrom": 0.107, "structure_from_learned_potential": {"lattice_angstrom": [[9.567, 5.524, 0.0], [-9.567, 5.524, 0.0], [0.0, 0.0, 44.683]], "sites_fractional": [["Ga", 0.0106, 0.4983, 0.6279], ["Ga", 0.1667, 0.8295, 0.6273], ["Ga", 0.0019, 0.996, 0.6312], ["Ga", 0.1675, 0.3276, 0.6278], ["Ga", 0.3372, 0.6641, 0.6257], ["Ga", 0.3352, 0.1634, 0.6267], ["Ga", 0.4996, 0.4954, 0.6272], ["Ga", 0.6674, 0.8307, 0.6288], ["Ga", 0.5022, 0.9998, 0.6266], ["Ga", 0.6728, 0.3315, 0.6286], ["Ga", 0.8324, 0.6653, 0.6267], ["Ga", 0.8363, 0.1626, 0.6283], ["N", 0.1707, 0.6651, 0.6129], ["N", 0.334, 0.9966, 0.6133], ["N", 0.1672, 0.1615, 0.6139], ["N", 0.3328, 0.4942, 0.613], ["N", 0.5038, 0.8338, 0.6134], ["N", 0.5049, 0.3303, 0.6139], ["N", 0.6649, 0.6646, 0.6132], ["N", 0.8354, 0.9952, 0.6146], ["N", 0.6706, 0.1651, 0.6135], ["N", 0.8397, 0.499, 0.615], ["N", 0.0001, 0.832, 0.6135], ["N", 0.002, 0.328, 0.6132], ["Ga", 0.1668, 0.6665, 0.5695], ["Ga", 0.3332, 0.9993, 0.5696], ["Ga", 0.1659, 0.1654, 0.5701], ["Ga", 0.333, 0.4987, 0.5695], ["Ga", 0.5012, 0.8336, 0.5696], ["Ga", 0.5009, 0.333, 0.5699], ["Ga", 0.6664, 0.667, 0.5697], ["Ga", 0.834, 0.9992, 0.5706], ["Ga", 0.6676, 0.1667, 0.5698], ["Ga", 0.8343, 0.4998, 0.5703], ["Ga", 0.0, 0.8341, 0.5701], ["Ga", 0.0002, 0.3323, 0.5698], ["N", 0.0, 0.5, 0.5555], ["N", 0.1667, 0.8333, 0.5555], ["N", 0.0, 0.0, 0.5555], ["N", 0.1667, 0.3333, 0.5555], ["N", 0.3333, 0.6667, 0.5555], ["N", 0.3333, 0.1667, 0.5555], ["N", 0.5, 0.5, 0.5555], ["N", 0.6667, 0.8333, 0.5555], ["N", 0.5, 0.0, 0.5555], ["N", 0.6667, 0.3333, 0.5555], ["N", 0.8333, 0.6667, 0.5555], ["N", 0.8333, 0.1667, 0.5555], ["Ga", 0.0, 0.5, 0.5117], ["Ga", 0.1667, 0.8333, 0.5117], ["Ga", 0.0, 0.0, 0.5117], ["Ga", 0.1667, 0.3333, 0.5117], ["Ga", 0.3333, 0.6667, 0.5117], ["Ga", 0.3333, 0.1667, 0.5117], ["Ga", 0.5, 0.5, 0.5117], ["Ga", 0.6667, 0.8333, 0.5117], ["Ga", 0.5, 0.0, 0.5117], ["Ga", 0.6667, 0.3333, 0.5117], ["Ga", 0.8333, 0.6667, 0.5117], ["Ga", 0.8333, 0.1667, 0.5117], ["N", 0.1667, 0.6667, 0.4974], ["N", 0.3333, 1.0, 0.4974], ["N", 0.1667, 0.1667, 0.4974], ["N", 0.3333, 0.5, 0.4974], ["N", 0.5, 0.8333, 0.4974], ["N", 0.5, 0.3333, 0.4974], ["N", 0.6667, 0.6667, 0.4974], ["N", 0.8333, 1.0, 0.4974], ["N", 0.6667, 0.1667, 0.4974], ["N", 0.8333, 0.5, 0.4974], ["N", 0.0, 0.8333, 0.4974], ["N", 1.0, 0.3333, 0.4974], ["Ga", 0.1667, 0.6667, 0.4536], ["Ga", 0.3333, 1.0, 0.4536], ["Ga", 0.1667, 0.1667, 0.4536], ["Ga", 0.3333, 0.5, 0.4536], ["Ga", 0.5, 0.8333, 0.4536], ["Ga", 0.5, 0.3333, 0.4536], ["Ga", 0.6667, 0.6667, 0.4536], ["Ga", 0.8333, 1.0, 0.4536], ["Ga", 0.6667, 0.1667, 0.4536], ["Ga", 0.8333, 0.5, 0.4536], ["Ga", 0.0, 0.8333, 0.4536], ["Ga", 1.0, 0.3333, 0.4536], ["N", 0.0, 0.5, 0.4392], ["N", 0.1667, 0.8333, 0.4392], ["N", 0.0, 0.0, 0.4392], ["N", 0.1667, 0.3333, 0.4392], ["N", 0.3333, 0.6667, 0.4392], ["N", 0.3333, 0.1667, 0.4392], ["N", 0.5, 0.5, 0.4392], ["N", 0.6667, 0.8333, 0.4392], ["N", 0.5, 0.0, 0.4392], ["N", 0.6667, 0.3333, 0.4392], ["N", 0.8333, 0.6667, 0.4392], ["N", 0.8333, 0.1667, 0.4392], ["Ga", 0.0, 0.5, 0.3954], ["Ga", 0.1667, 0.8333, 0.3954], ["Ga", 0.0, 0.0, 0.3954], ["Ga", 0.1667, 0.3333, 0.3954], ["Ga", 0.3333, 0.6667, 0.3954], ["Ga", 0.3333, 0.1667, 0.3954], ["Ga", 0.5, 0.5, 0.3954], ["Ga", 0.6667, 0.8333, 0.3954], ["Ga", 0.5, 0.0, 0.3954], ["Ga", 0.6667, 0.3333, 0.3954], ["Ga", 0.8333, 0.6667, 0.3954], ["Ga", 0.8333, 0.1667, 0.3954], ["N", 0.1667, 0.6667, 0.3811], ["N", 0.3333, 1.0, 0.3811], ["N", 0.1667, 0.1667, 0.3811], ["N", 0.3333, 0.5, 0.3811], ["N", 0.5, 0.8333, 0.3811], ["N", 0.5, 0.3333, 0.3811], ["N", 0.6667, 0.6667, 0.3811], ["N", 0.8333, 1.0, 0.3811], ["N", 0.6667, 0.1667, 0.3811], ["N", 0.8333, 0.5, 0.3811], ["N", 0.0, 0.8333, 0.3811], ["N", 1.0, 0.3333, 0.3811], ["H", 0.3333, 1.0, 0.3583], ["H", 0.1667, 0.1667, 0.3583], ["H", 0.3333, 0.5, 0.3583], ["H", 0.5, 0.8333, 0.3583], ["H", 0.6667, 0.6667, 0.3583], ["H", 0.6667, 0.1667, 0.3583], ["H", 0.8333, 0.5, 0.3583], ["H", 0.0, 0.8333, 0.3583], ["H", 1.0, 0.3333, 0.3583], ["Ga", 0.9973, 0.501, 0.9996], ["Ga", 0.1693, 0.8364, 0.9989], ["Ga", 0.004, 0.0004, 0.9991], ["Ga", 0.164, 0.3365, 0.9972], ["Ga", 0.3291, 0.6653, 0.9993], ["Ga", 0.333, 0.1676, 0.9994], ["Ga", 0.4915, 0.4972, 0.9999], ["Ga", 0.6604, 0.8285, 0.0101], ["Ga", 0.506, 0.001, 0.9961], ["Ga", 0.6655, 0.3415, 0.0001], ["Ga", 0.8334, 0.6704, 0.0003], ["Ga", 0.8342, 0.174, 0.0009], ["N", 0.165, 0.6683, 0.0137], ["N", 0.3381, 0.0016, 0.0129], ["N", 0.1641, 0.1691, 0.0138], ["N", 0.3282, 0.5001, 0.0142], ["N", 0.4945, 0.831, 0.0153], ["N", 0.4954, 0.3343, 0.0149], ["N", 0.6628, 0.6619, 0.0154], ["N", 0.8317, 0.9989, 0.0132], ["N", 0.6652, 0.1713, 0.0132], ["N", 0.8344, 0.5057, 0.0149], ["N", 0.0022, 0.8353, 0.0141], ["N", 0.0008, 0.3358, 0.0149], ["Ga", 0.166, 0.6668, 0.0575], ["Ga", 0.3342, 0.0005, 0.057], ["Ga", 0.167, 0.168, 0.0574], ["Ga", 0.3321, 0.4996, 0.0577], ["Ga", 0.4962, 0.8331, 0.0591], ["Ga", 0.499, 0.3329, 0.0581], ["Ga", 0.6662, 0.6632, 0.0594], ["Ga", 0.8361, 0.0024, 0.0587], ["Ga", 0.6656, 0.167, 0.0573], ["Ga", 0.834, 0.5004, 0.0581], ["Ga", 0.001, 0.8337, 0.0578], ["Ga", 0.0015, 0.3345, 0.058], ["N", 0.0, 0.5, 0.0724], ["N", 0.1667, 0.8333, 0.0724], ["N", 0.0, 0.0, 0.0724], ["N", 0.1667, 0.3333, 0.0724], ["N", 0.3333, 0.6667, 0.0724], ["N", 0.3333, 0.1667, 0.0724], ["N", 0.5, 0.5, 0.0724], ["N", 0.6667, 0.8333, 0.0724], ["N", 0.5, 0.0, 0.0724], ["N", 0.6667, 0.3333, 0.0724], ["N", 0.8333, 0.6667, 0.0724], ["N", 0.8333, 0.1667, 0.0724], ["Ga", 0.0, 0.5, 0.1162], ["Ga", 0.1667, 0.8333, 0.1162], ["Ga", 0.0, 0.0, 0.1162], ["Ga", 0.1667, 0.3333, 0.1162], ["Ga", 0.3333, 0.6667, 0.1162], ["Ga", 0.3333, 0.1667, 0.1162], ["Ga", 0.5, 0.5, 0.1162], ["Ga", 0.6667, 0.8333, 0.1162], ["Ga", 0.5, 0.0, 0.1162], ["Ga", 0.6667, 0.3333, 0.1162], ["Ga", 0.8333, 0.6667, 0.1162], ["Ga", 0.8333, 0.1667, 0.1162], ["N", 0.1667, 0.6667, 0.1306], ["N", 0.3333, 1.0, 0.1306], ["N", 0.1667, 0.1667, 0.1306], ["N", 0.3333, 0.5, 0.1306], ["N", 0.5, 0.8333, 0.1306], ["N", 0.5, 0.3333, 0.1306], ["N", 0.6667, 0.6667, 0.1306], ["N", 0.8333, 1.0, 0.1306], ["N", 0.6667, 0.1667, 0.1306], ["N", 0.8333, 0.5, 0.1306], ["N", 0.0, 0.8333, 0.1306], ["N", 1.0, 0.3333, 0.1306], ["Ga", 0.1667, 0.6667, 0.1744], ["Ga", 0.3333, 1.0, 0.1744], ["Ga", 0.1667, 0.1667, 0.1744], ["Ga", 0.3333, 0.5, 0.1744], ["Ga", 0.5, 0.8333, 0.1744], ["Ga", 0.5, 0.3333, 0.1744], ["Ga", 0.6667, 0.6667, 0.1744], ["Ga", 0.8333, 1.0, 0.1744], ["Ga", 0.6667, 0.1667, 0.1744], ["Ga", 0.8333, 0.5, 0.1744], ["Ga", 0.0, 0.8333, 0.1744], ["Ga", 1.0, 0.3333, 0.1744], ["N", 0.0, 0.5, 0.1887], ["N", 0.1667, 0.8333, 0.1887], ["N", 0.0, 0.0, 0.1887], ["N", 0.1667, 0.3333, 0.1887], ["N", 0.3333, 0.6667, 0.1887], ["N", 0.3333, 0.1667, 0.1887], ["N", 0.5, 0.5, 0.1887], ["N", 0.6667, 0.8333, 0.1887], ["N", 0.5, 0.0, 0.1887], ["N", 0.6667, 0.3333, 0.1887], ["N", 0.8333, 0.6667, 0.1887], ["N", 0.8333, 0.1667, 0.1887], ["Ga", 0.0, 0.5, 0.2325], ["Ga", 0.1667, 0.8333, 0.2325], ["Ga", 0.0, 0.0, 0.2325], ["Ga", 0.1667, 0.3333, 0.2325], ["Ga", 0.3333, 0.6667, 0.2325], ["Ga", 0.3333, 0.1667, 0.2325], ["Ga", 0.5, 0.5, 0.2325], ["Ga", 0.6667, 0.8333, 0.2325], ["Ga", 0.5, 0.0, 0.2325], ["Ga", 0.6667, 0.3333, 0.2325], ["Ga", 0.8333, 0.6667, 0.2325], ["Ga", 0.8333, 0.1667, 0.2325], ["N", 0.1667, 0.6667, 0.2468], ["N", 0.3333, 1.0, 0.2468], ["N", 0.1667, 0.1667, 0.2468], ["N", 0.3333, 0.5, 0.2468], ["N", 0.5, 0.8333, 0.2468], ["N", 0.5, 0.3333, 0.2468], ["N", 0.6667, 0.6667, 0.2468], ["N", 0.8333, 1.0, 0.2468], ["N", 0.6667, 0.1667, 0.2468], ["N", 0.8333, 0.5, 0.2468], ["N", 0.0, 0.8333, 0.2468], ["N", 1.0, 0.3333, 0.2468], ["H", 0.3333, 1.0, 0.2697], ["H", 0.1667, 0.1667, 0.2697], ["H", 0.3333, 0.5, 0.2697], ["H", 0.5, 0.8333, 0.2697], ["H", 0.6667, 0.6667, 0.2697], ["H", 0.6667, 0.1667, 0.2697], ["H", 0.8333, 0.5, 0.2697], ["H", 0.0, 0.8333, 0.2697], ["H", 1.0, 0.3333, 0.2697], ["O", 0.3195, 0.6668, 0.9572], ["Zr", 0.7798, 0.4406, 0.882], ["Zr", 0.8801, 0.3696, 0.6962], ["O", 0.5868, 0.3868, 0.902], ["Zr", 0.5688, 0.2304, 0.8216], ["O", 0.7995, 0.17, 0.7843], ["O", 0.9806, 0.1514, 0.9079], ["O", 0.4922, 0.5427, 0.7826], ["O", 0.2836, 0.3347, 0.836], ["O", 0.5391, 0.6137, 0.9046], ["O", 0.7955, 0.2869, 0.9039], ["O", 0.4467, 0.0048, 0.7246], ["O", 0.6181, 0.498, 0.7302], ["O", 0.2486, 0.8358, 0.8452], ["N", 0.0093, 0.0004, 0.6742], ["O", 0.0646, 0.413, 0.7241], ["Zr", 0.6241, 0.0977, 0.8812], ["N", 0.6287, 0.9135, 0.7273], ["Zr", 0.1762, 0.1806, 0.9341], ["O", 0.9306, 0.1345, 0.8375], ["Zr", 0.2892, 0.0315, 0.7604], ["O", 0.1884, 0.3229, 0.6699], ["O", 0.9642, 0.5487, 0.8585], ["Zr", 0.3506, 0.8524, 0.9336], ["Zr", 0.644, 0.6374, 0.6948], ["O", 0.3423, 0.1615, 0.6689], ["O", 0.1297, 0.3375, 0.7906], ["Zr", 0.4249, 0.3828, 0.7506], ["Zr", 0.9756, 0.339, 0.9321], ["O", 0.3155, 0.1743, 0.959], ["O", 0.1807, 0.5376, 0.8367], ["La", 0.7097, 0.6179, 0.8134], ["O", 0.7406, 0.2777, 0.8487], ["O", 0.5071, 0.5658, 0.8459], ["Zr", 0.4056, 0.8763, 0.8129], ["O", 0.8514, 0.6051, 0.9109], ["Zr", 0.4464, 0.3834, 0.8695], ["O", 0.32, 0.2282, 0.7815], ["Zr", 0.6559, 0.5343, 0.9359], ["O", 0.8276, 0.8146, 0.7194], ["Zr", 0.9499, 0.8827, 0.7595], ["N", 0.1662, 0.3507, 0.9541], ["O", 0.1705, 0.8363, 0.9568], ["Zr", 0.9384, 0.013, 0.8751], ["Zr", 0.7804, 0.4736, 0.7516], ["O", 0.3735, 0.7242, 0.898], ["Zr", 0.2527, 0.9856, 0.872], ["O", 0.7318, 0.8098, 0.7819], ["Zr", 0.1415, 0.1585, 0.8108], ["O", 0.042, 0.4727, 0.6681], ["O", 0.6429, 0.4349, 0.8474], ["Zr", 0.5384, 0.7403, 0.7603], ["O", 0.4737, 0.6325, 0.7196], ["O", 0.8582, 0.8515, 0.9045], ["O", 0.5089, 0.4988, 0.6681], ["O", 0.1362, 0.4902, 0.9038], ["La", 0.1256, 0.6545, 0.7544], ["O", 0.1448, 0.789, 0.899], ["N", 0.6853, 0.9605, 0.8909], ["O", 0.7552, 0.8495, 0.8436], ["Zr", 0.1675, 0.6446, 0.8734], ["Zr", 0.9962, 0.8098, 0.928], ["O", 0.6622, 0.4039, 0.9626], ["Zr", 0.1823, 0.1639, 0.6958], ["O", 0.4881, 0.5322, 0.9591], ["O", 0.4975, 0.004, 0.6688], ["O", 0.1438, 0.8084, 0.6676], ["O", 0.648, 0.395, 0.7892], ["Zr", 0.5042, 0.1702, 0.6945], ["O", 0.5785, 0.9194, 0.7846], ["Zr", 0.9863, 0.2499, 0.7559], ["O", 0.0164, 0.1118, 0.7279], ["Zr", 0.4637, 0.8377, 0.6967], ["O", 0.4913, 0.105, 0.7833], ["O", 0.0062, 0.9951, 0.957], ["O", 0.6847, 0.3125, 0.6706], ["O", 0.1305, 0.011, 0.904], ["Zr", 0.634, 0.0831, 0.7509], ["La", 0.7623, 0.9547, 0.9402], ["O", 0.6646, 0.2735, 0.7291], ["O", 0.1053, 0.033, 0.8483], ["O", 0.8415, 0.1576, 0.6697], ["Zr", 0.3392, 0.5299, 0.8169], ["O", 0.2807, 0.6968, 0.7172], ["Zr", 0.2437, 0.5045, 0.6975], ["O", 0.4076, 0.1842, 0.8521], ["O", 0.1232, 0.9828, 0.7888], ["O", 0.8521, 0.1713, 0.96], ["O", 0.9326, 0.4373, 0.7732], ["O", 0.3694, 0.1953, 0.7253], ["Zr", 0.564, 0.7601, 0.8733], ["O", 0.3594, 0.6632, 0.6666], ["O", 0.3083, 0.3439, 0.9036], ["O", 0.4212, 0.0134, 0.898], ["Zr", 0.8316, 0.0082, 0.6987], ["O", 0.8238, 0.1784, 0.7249], ["N", 0.9158, 0.561, 0.715], ["Zr", 0.7683, 0.9866, 0.8091], ["O", 0.8225, 0.7111, 0.9598], ["O", 0.6589, 0.8316, 0.6721], ["La", 0.954, 0.3664, 0.8235], ["O", 0.8129, 0.6732, 0.6679], ["O", 0.4437, 0.7396, 0.8362], ["Zr", 0.9966, 0.7822, 0.6947], ["O", 0.8832, 0.6776, 0.7729], ["N", 0.5242, 0.9592, 0.9561], ["O", 0.9765, 0.4748, 0.9593], ["N", 0.113, 0.8993, 0.7321], ["O", 0.2704, 0.3636, 0.7251], ["N", 0.5577, 0.0357, 0.8377], ["Zr", 0.3298, 0.5283, 0.9281], ["O", 0.9496, 0.0575, 0.7832], ["O", 0.3473, 0.6655, 0.7814], ["O", 0.271, 0.8578, 0.7795]]}, "structure_after_r2scan": {"lattice_angstrom": [[9.567, 5.524, 0.0], [-9.567, 5.524, 0.0], [0.0, 0.0, 44.683]], "sites_fractional": [["Ga", 0.0091, 0.5, 0.627], ["Ga", 0.1691, 0.8314, 0.6272], ["Ga", 0.0055, 0.9997, 0.6317], ["Ga", 0.17, 0.3324, 0.6283], ["Ga", 0.3387, 0.6669, 0.6265], ["Ga", 0.3376, 0.1663, 0.6271], ["Ga", 0.5019, 0.499, 0.6279], ["Ga", 0.6697, 0.8344, 0.6295], ["Ga", 0.504, 0.002, 0.6269], ["Ga", 0.6741, 0.3333, 0.6289], ["Ga", 0.8341, 0.6678, 0.6268], ["Ga", 0.8383, 0.1646, 0.6284], ["N", 0.1724, 0.667, 0.6128], ["N", 0.3362, 0.9996, 0.6134], ["N", 0.1701, 0.166, 0.6143], ["N", 0.3353, 0.4977, 0.6133], ["N", 0.5056, 0.8362, 0.6137], ["N", 0.5068, 0.3336, 0.6143], ["N", 0.6668, 0.6678, 0.6135], ["N", 0.8379, 0.9975, 0.6147], ["N", 0.6723, 0.1672, 0.6137], ["N", 0.839, 0.5009, 0.6146], ["N", 0.0023, 0.8342, 0.6137], ["N", 0.0039, 0.33, 0.6132], ["Ga", 0.1673, 0.6669, 0.5695], ["Ga", 0.3335, 0.9998, 0.5697], ["Ga", 0.1662, 0.1661, 0.5704], ["Ga", 0.3332, 0.4991, 0.5698], ["Ga", 0.5015, 0.834, 0.5699], ["Ga", 0.5012, 0.3336, 0.5702], ["Ga", 0.6665, 0.6674, 0.57], ["Ga", 0.8343, 0.9993, 0.5708], ["Ga", 0.6678, 0.167, 0.57], ["Ga", 0.8339, 0.5001, 0.5702], ["Ga", 0.0003, 0.8345, 0.5702], ["Ga", 0.0005, 0.3323, 0.5698], ["N", 0.0, 0.5, 0.5555], ["N", 0.1667, 0.8333, 0.5555], ["N", 0.0, 0.0, 0.5555], ["N", 0.1667, 0.3333, 0.5555], ["N", 0.3333, 0.6667, 0.5555], ["N", 0.3333, 0.1667, 0.5555], ["N", 0.5, 0.5, 0.5555], ["N", 0.6667, 0.8333, 0.5555], ["N", 0.5, 0.0, 0.5555], ["N", 0.6667, 0.3333, 0.5555], ["N", 0.8333, 0.6667, 0.5555], ["N", 0.8333, 0.1667, 0.5555], ["Ga", 0.0, 0.5, 0.5117], ["Ga", 0.1667, 0.8333, 0.5117], ["Ga", 0.0, 0.0, 0.5117], ["Ga", 0.1667, 0.3333, 0.5117], ["Ga", 0.3333, 0.6667, 0.5117], ["Ga", 0.3333, 0.1667, 0.5117], ["Ga", 0.5, 0.5, 0.5117], ["Ga", 0.6667, 0.8333, 0.5117], ["Ga", 0.5, 0.0, 0.5117], ["Ga", 0.6667, 0.3333, 0.5117], ["Ga", 0.8333, 0.6667, 0.5117], ["Ga", 0.8333, 0.1667, 0.5117], ["N", 0.1667, 0.6667, 0.4974], ["N", 0.3333, 1.0, 0.4974], ["N", 0.1667, 0.1667, 0.4974], ["N", 0.3333, 0.5, 0.4974], ["N", 0.5, 0.8333, 0.4974], ["N", 0.5, 0.3333, 0.4974], ["N", 0.6667, 0.6667, 0.4974], ["N", 0.8333, 1.0, 0.4974], ["N", 0.6667, 0.1667, 0.4974], ["N", 0.8333, 0.5, 0.4974], ["N", 0.0, 0.8333, 0.4974], ["N", 1.0, 0.3333, 0.4974], ["Ga", 0.1667, 0.6667, 0.4536], ["Ga", 0.3333, 1.0, 0.4536], ["Ga", 0.1667, 0.1667, 0.4536], ["Ga", 0.3333, 0.5, 0.4536], ["Ga", 0.5, 0.8333, 0.4536], ["Ga", 0.5, 0.3333, 0.4536], ["Ga", 0.6667, 0.6667, 0.4536], ["Ga", 0.8333, 1.0, 0.4536], ["Ga", 0.6667, 0.1667, 0.4536], ["Ga", 0.8333, 0.5, 0.4536], ["Ga", 0.0, 0.8333, 0.4536], ["Ga", 1.0, 0.3333, 0.4536], ["N", 0.0, 0.5, 0.4392], ["N", 0.1667, 0.8333, 0.4392], ["N", 0.0, 0.0, 0.4392], ["N", 0.1667, 0.3333, 0.4392], ["N", 0.3333, 0.6667, 0.4392], ["N", 0.3333, 0.1667, 0.4392], ["N", 0.5, 0.5, 0.4392], ["N", 0.6667, 0.8333, 0.4392], ["N", 0.5, 0.0, 0.4392], ["N", 0.6667, 0.3333, 0.4392], ["N", 0.8333, 0.6667, 0.4392], ["N", 0.8333, 0.1667, 0.4392], ["Ga", 0.0, 0.5, 0.3954], ["Ga", 0.1667, 0.8333, 0.3954], ["Ga", 0.0, 0.0, 0.3954], ["Ga", 0.1667, 0.3333, 0.3954], ["Ga", 0.3333, 0.6667, 0.3954], ["Ga", 0.3333, 0.1667, 0.3954], ["Ga", 0.5, 0.5, 0.3954], ["Ga", 0.6667, 0.8333, 0.3954], ["Ga", 0.5, 0.0, 0.3954], ["Ga", 0.6667, 0.3333, 0.3954], ["Ga", 0.8333, 0.6667, 0.3954], ["Ga", 0.8333, 0.1667, 0.3954], ["N", 0.1667, 0.6667, 0.3811], ["N", 0.3333, 1.0, 0.3811], ["N", 0.1667, 0.1667, 0.3811], ["N", 0.3333, 0.5, 0.3811], ["N", 0.5, 0.8333, 0.3811], ["N", 0.5, 0.3333, 0.3811], ["N", 0.6667, 0.6667, 0.3811], ["N", 0.8333, 1.0, 0.3811], ["N", 0.6667, 0.1667, 0.3811], ["N", 0.8333, 0.5, 0.3811], ["N", 0.0, 0.8333, 0.3811], ["N", 1.0, 0.3333, 0.3811], ["H", 0.3333, 1.0, 0.3583], ["H", 0.1667, 0.1667, 0.3583], ["H", 0.3333, 0.5, 0.3583], ["H", 0.5, 0.8333, 0.3583], ["H", 0.6667, 0.6667, 0.3583], ["H", 0.6667, 0.1667, 0.3583], ["H", 0.8333, 0.5, 0.3583], ["H", 0.0, 0.8333, 0.3583], ["H", 1.0, 0.3333, 0.3583], ["Ga", 0.9951, 0.5004, 0.9993], ["Ga", 0.1657, 0.8355, 0.9988], ["Ga", 0.0008, 0.9996, 0.9986], ["Ga", 0.1612, 0.3355, 0.9969], ["Ga", 0.3269, 0.6648, 0.9996], ["Ga", 0.3302, 0.1673, 0.9991], ["Ga", 0.4895, 0.4976, 0.9998], ["Ga", 0.659, 0.829, 0.01], ["Ga", 0.5033, 0.0, 0.9959], ["Ga", 0.6632, 0.341, 0.9999], ["Ga", 0.8318, 0.6701, 0.9997], ["Ga", 0.832, 0.1735, 0.001], ["N", 0.1626, 0.6678, 0.0137], ["N", 0.3354, 0.0012, 0.0127], ["N", 0.1614, 0.1681, 0.0136], ["N", 0.3262, 0.4994, 0.0143], ["N", 0.4929, 0.8306, 0.0155], ["N", 0.4933, 0.3343, 0.0146], ["N", 0.6616, 0.6623, 0.0151], ["N", 0.8301, 0.9993, 0.0134], ["N", 0.663, 0.1709, 0.0131], ["N", 0.8322, 0.5052, 0.0146], ["N", 0.9995, 0.835, 0.014], ["N", 0.9987, 0.3359, 0.0148], ["Ga", 0.1655, 0.6667, 0.0574], ["Ga", 0.3338, 0.0004, 0.0568], ["Ga", 0.1666, 0.1679, 0.0572], ["Ga", 0.3316, 0.4993, 0.0576], ["Ga", 0.4959, 0.8331, 0.0591], ["Ga", 0.4987, 0.3329, 0.0578], ["Ga", 0.6661, 0.6632, 0.0591], ["Ga", 0.836, 0.0024, 0.0586], ["Ga", 0.6651, 0.1671, 0.0572], ["Ga", 0.8338, 0.5005, 0.0578], ["Ga", 0.0007, 0.8337, 0.0577], ["Ga", 0.0014, 0.3347, 0.0579], ["N", 0.0, 0.5, 0.0724], ["N", 0.1667, 0.8333, 0.0724], ["N", 0.0, 0.0, 0.0724], ["N", 0.1667, 0.3333, 0.0724], ["N", 0.3333, 0.6667, 0.0724], ["N", 0.3333, 0.1667, 0.0724], ["N", 0.5, 0.5, 0.0724], ["N", 0.6667, 0.8333, 0.0724], ["N", 0.5, 0.0, 0.0724], ["N", 0.6667, 0.3333, 0.0724], ["N", 0.8333, 0.6667, 0.0724], ["N", 0.8333, 0.1667, 0.0724], ["Ga", 0.0, 0.5, 0.1162], ["Ga", 0.1667, 0.8333, 0.1162], ["Ga", 0.0, 0.0, 0.1162], ["Ga", 0.1667, 0.3333, 0.1162], ["Ga", 0.3333, 0.6667, 0.1162], ["Ga", 0.3333, 0.1667, 0.1162], ["Ga", 0.5, 0.5, 0.1162], ["Ga", 0.6667, 0.8333, 0.1162], ["Ga", 0.5, 0.0, 0.1162], ["Ga", 0.6667, 0.3333, 0.1162], ["Ga", 0.8333, 0.6667, 0.1162], ["Ga", 0.8333, 0.1667, 0.1162], ["N", 0.1667, 0.6667, 0.1306], ["N", 0.3333, 1.0, 0.1306], ["N", 0.1667, 0.1667, 0.1306], ["N", 0.3333, 0.5, 0.1306], ["N", 0.5, 0.8333, 0.1306], ["N", 0.5, 0.3333, 0.1306], ["N", 0.6667, 0.6667, 0.1306], ["N", 0.8333, 1.0, 0.1306], ["N", 0.6667, 0.1667, 0.1306], ["N", 0.8333, 0.5, 0.1306], ["N", 0.0, 0.8333, 0.1306], ["N", 1.0, 0.3333, 0.1306], ["Ga", 0.1667, 0.6667, 0.1744], ["Ga", 0.3333, 1.0, 0.1744], ["Ga", 0.1667, 0.1667, 0.1744], ["Ga", 0.3333, 0.5, 0.1744], ["Ga", 0.5, 0.8333, 0.1744], ["Ga", 0.5, 0.3333, 0.1744], ["Ga", 0.6667, 0.6667, 0.1744], ["Ga", 0.8333, 1.0, 0.1744], ["Ga", 0.6667, 0.1667, 0.1744], ["Ga", 0.8333, 0.5, 0.1744], ["Ga", 0.0, 0.8333, 0.1744], ["Ga", 1.0, 0.3333, 0.1744], ["N", 0.0, 0.5, 0.1887], ["N", 0.1667, 0.8333, 0.1887], ["N", 0.0, 0.0, 0.1887], ["N", 0.1667, 0.3333, 0.1887], ["N", 0.3333, 0.6667, 0.1887], ["N", 0.3333, 0.1667, 0.1887], ["N", 0.5, 0.5, 0.1887], ["N", 0.6667, 0.8333, 0.1887], ["N", 0.5, 0.0, 0.1887], ["N", 0.6667, 0.3333, 0.1887], ["N", 0.8333, 0.6667, 0.1887], ["N", 0.8333, 0.1667, 0.1887], ["Ga", 0.0, 0.5, 0.2325], ["Ga", 0.1667, 0.8333, 0.2325], ["Ga", 0.0, 0.0, 0.2325], ["Ga", 0.1667, 0.3333, 0.2325], ["Ga", 0.3333, 0.6667, 0.2325], ["Ga", 0.3333, 0.1667, 0.2325], ["Ga", 0.5, 0.5, 0.2325], ["Ga", 0.6667, 0.8333, 0.2325], ["Ga", 0.5, 0.0, 0.2325], ["Ga", 0.6667, 0.3333, 0.2325], ["Ga", 0.8333, 0.6667, 0.2325], ["Ga", 0.8333, 0.1667, 0.2325], ["N", 0.1667, 0.6667, 0.2468], ["N", 0.3333, 1.0, 0.2468], ["N", 0.1667, 0.1667, 0.2468], ["N", 0.3333, 0.5, 0.2468], ["N", 0.5, 0.8333, 0.2468], ["N", 0.5, 0.3333, 0.2468], ["N", 0.6667, 0.6667, 0.2468], ["N", 0.8333, 1.0, 0.2468], ["N", 0.6667, 0.1667, 0.2468], ["N", 0.8333, 0.5, 0.2468], ["N", 0.0, 0.8333, 0.2468], ["N", 1.0, 0.3333, 0.2468], ["H", 0.3333, 1.0, 0.2697], ["H", 0.1667, 0.1667, 0.2697], ["H", 0.3333, 0.5, 0.2697], ["H", 0.5, 0.8333, 0.2697], ["H", 0.6667, 0.6667, 0.2697], ["H", 0.6667, 0.1667, 0.2697], ["H", 0.8333, 0.5, 0.2697], ["H", 0.0, 0.8333, 0.2697], ["H", 1.0, 0.3333, 0.2697], ["O", 0.3132, 0.6623, 0.958], ["Zr", 0.7678, 0.4341, 0.8812], ["Zr", 0.885, 0.3789, 0.6964], ["O", 0.5771, 0.3814, 0.902], ["Zr", 0.5406, 0.2316, 0.8226], ["O", 0.8053, 0.169, 0.7852], ["O", 0.9714, 0.1484, 0.9073], ["O", 0.4878, 0.5486, 0.7824], ["O", 0.2746, 0.3418, 0.8371], ["O", 0.5229, 0.6013, 0.9027], ["O", 0.7833, 0.2818, 0.9038], ["O", 0.4506, 0.0088, 0.7252], ["O", 0.6257, 0.5132, 0.7311], ["O", 0.2197, 0.8128, 0.8436], ["N", 0.0194, 0.0064, 0.6748], ["O", 0.0772, 0.4236, 0.724], ["Zr", 0.6015, 0.0987, 0.8837], ["N", 0.6357, 0.9247, 0.7296], ["Zr", 0.17, 0.175, 0.9335], ["O", 0.9399, 0.134, 0.8367], ["Zr", 0.2909, 0.0312, 0.7606], ["O", 0.1957, 0.335, 0.6706], ["O", 0.9519, 0.5328, 0.8589], ["Zr", 0.3408, 0.8475, 0.9342], ["Zr", 0.6529, 0.6472, 0.6953], ["O", 0.3492, 0.1702, 0.6691], ["O", 0.1346, 0.3425, 0.7904], ["Zr", 0.4445, 0.382, 0.7545], ["Zr", 0.9699, 0.3371, 0.9319], ["O", 0.3094, 0.1719, 0.9589], ["O", 0.1694, 0.5317, 0.8366], ["La", 0.7033, 0.6209, 0.8138], ["O", 0.714, 0.2569, 0.8473], ["O", 0.502, 0.5715, 0.8445], ["Zr", 0.3949, 0.8782, 0.8134], ["O", 0.84, 0.6027, 0.9088], ["Zr", 0.4387, 0.3946, 0.8709], ["O", 0.3338, 0.2283, 0.7856], ["Zr", 0.6497, 0.5291, 0.9358], ["O", 0.8356, 0.8262, 0.7196], ["Zr", 0.9537, 0.8777, 0.7602], ["N", 0.1578, 0.3452, 0.9541], ["O", 0.1628, 0.8332, 0.9569], ["Zr", 0.9447, 0.012, 0.8747], ["Zr", 0.7826, 0.4782, 0.7522], ["O", 0.3628, 0.7197, 0.8988], ["Zr", 0.2613, 0.9828, 0.8686], ["O", 0.735, 0.8097, 0.7808], ["Zr", 0.145, 0.1622, 0.8117], ["O", 0.0309, 0.477, 0.6669], ["O", 0.6353, 0.4348, 0.8468], ["Zr", 0.5376, 0.7474, 0.7612], ["O", 0.4849, 0.6548, 0.7184], ["O", 0.8468, 0.8496, 0.9038], ["O", 0.5136, 0.5098, 0.6689], ["O", 0.1291, 0.4838, 0.9041], ["La", 0.1235, 0.6543, 0.7537], ["O", 0.1358, 0.7839, 0.8988], ["N", 0.6629, 0.9604, 0.8894], ["O", 0.753, 0.8508, 0.8431], ["Zr", 0.1565, 0.6389, 0.8731], ["Zr", 0.9898, 0.8082, 0.9263], ["O", 0.659, 0.399, 0.962], ["Zr", 0.1945, 0.1802, 0.6963], ["O", 0.485, 0.5308, 0.9589], ["O", 0.5016, 0.0087, 0.669], ["O", 0.1527, 0.8174, 0.6676], ["O", 0.6247, 0.3979, 0.7866], ["Zr", 0.5066, 0.1723, 0.695], ["O", 0.5826, 0.9227, 0.7893], ["Zr", 0.9941, 0.2601, 0.7556], ["O", 0.0289, 0.1314, 0.7263], ["Zr", 0.4702, 0.8447, 0.6978], ["O", 0.4941, 0.1032, 0.7844], ["O", 0.9996, 0.9928, 0.9566], ["O", 0.6865, 0.3153, 0.6709], ["O", 0.1196, 0.0083, 0.9023], ["Zr", 0.6389, 0.0917, 0.7527], ["La", 0.7556, 0.96, 0.9384], ["O", 0.6617, 0.2774, 0.7303], ["O", 0.1033, 0.0255, 0.8468], ["O", 0.8459, 0.1585, 0.6696], ["Zr", 0.3294, 0.5312, 0.8162], ["O", 0.2886, 0.705, 0.7181], ["Zr", 0.2664, 0.5164, 0.7], ["O", 0.3882, 0.2007, 0.854], ["O", 0.1275, 0.9866, 0.7884], ["O", 0.8467, 0.1713, 0.9602], ["O", 0.9286, 0.4338, 0.7734], ["O", 0.3685, 0.1951, 0.7262], ["Zr", 0.5524, 0.7576, 0.8728], ["O", 0.3638, 0.6707, 0.6671], ["O", 0.2965, 0.3409, 0.9042], ["O", 0.4023, 0.013, 0.9022], ["Zr", 0.8388, 0.0186, 0.6997], ["O", 0.8286, 0.1889, 0.7256], ["N", 0.9148, 0.5631, 0.7162], ["Zr", 0.7829, 0.9865, 0.8073], ["O", 0.82, 0.705, 0.9591], ["O", 0.6671, 0.8409, 0.6727], ["La", 0.9431, 0.3565, 0.8239], ["O", 0.8188, 0.6796, 0.6681], ["O", 0.4299, 0.742, 0.8378], ["Zr", 0.0059, 0.8013, 0.6934], ["O", 0.8876, 0.6774, 0.775], ["N", 0.5188, 0.9553, 0.956], ["O", 0.9728, 0.4745, 0.959], ["N", 0.1149, 0.8961, 0.7327], ["O", 0.2962, 0.3798, 0.7267], ["N", 0.4736, 0.0339, 0.8443], ["Zr", 0.3201, 0.5241, 0.928], ["O", 0.958, 0.0605, 0.7813], ["O", 0.3457, 0.671, 0.7813], ["O", 0.2672, 0.857, 0.7795]]}, "definitions": "The barrier for holes is the channel's valence edge less the insulator's, and that for electrons is the insulator's conduction edge less the channel's. By our own rule, the glass's valence edge passes over one filled level for every 20 anions, which in oxides usually puts it 0.2 to 0.7 eV under the highest, and with nitrogen can put it further. Its conduction edge passes over up to as many empty levels that are spread over fewer than ten atoms.", "run_times": ["r²SCAN and HSE06 on the channel's crystal (4 atoms): 11 s on 16 vCPUs (Intel Xeon).", "melt, quench and vibrations of the glass with PET-MAD, 6 runs (100 atoms): 1,982 to 2,131 s each on 4 vCPUs (AMD EPYC).", "r²SCAN relaxation of the glass in the DFT code, 6 runs (100 atoms): 198 to 574 s each on 16 vCPUs (AMD EPYC, Intel Xeon).", "levels of the glass in the DFT code, once with HSE06 and twice with dielectric-dependent PBE0, 6 runs (100 atoms): 245 to 696 s each on 16 vCPUs (AMD EPYC, Intel Xeon).", "melt and quench of the insulator on the channel with PET-MAD, 10 runs (282 atoms): 666 to 2,297 s each on 16 vCPUs (AMD EPYC, Intel Xeon).", "r²SCAN relaxation of the stack in the DFT code, 10 runs (372 atoms): 451 to 1,053 s each on 16 vCPUs (AMD EPYC, Intel Xeon)."]}